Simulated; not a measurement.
{"formula": "SrHgPb", "space_group": "P6_3mc", "property": "surface energy and work function", "of": {"face": "(1 0 -1 0)", "terminations": ["2 Sr, with HgPb at 1.46 Å beneath it as cut", "HgPb, with HgPb at 1.46 Å beneath it as cut"]}, "method": {"name": "r²SCAN on a slab", "program": "dft", "known_error": "In our r²SCAN tests, work functions were 0.2 eV too low on average and up to 0.7 (37 faces of 16 crystals), and five elements' mean surface energies within 21% of measurement; compounds' are untested."}, "notes": ["The surface stress is rough: in our test on one face of a metal, it went from 0.8 to 1.9 N/m with the mesh and the thickness.", "The cut breaks 14.3 Sr–Hg (3.33 to 3.87 Å), 14.3 Sr–Pb (3.41 to 3.76 Å) and 4.8 Hg–Pb (3.01 Å) bonds per nm², for the two new faces together.", "The slab's two sides differ, so its energy and stress are their means, and any pair of numbers is in the order of the terminations.", "The slab is bare and stoichiometric. A learned potential (PET-OMat) chose its cut and starting positions, from which r²SCAN relaxed it, with its middle held. A reconstruction may have been missed, and no other thickness was tried.", "The values leave out spin–orbit coupling."], "caution": "The crystal's structure or ground state is in some doubt; see the notes after the results.", "structure": {"cell": {"a": 5.047, "c": 8.3}, "sites": [["Sr", "2a", 0, 0, 0], ["Hg", "2b", "1/3", "2/3", 0.1933], ["Pb", "2b", "1/3", "2/3", 0.7864]], "relaxed_in": "r²SCAN", "starting_structure": "a calculated one from the Materials Project", "slab": {"atoms": 24, "thickness_A": 17.5, "surface_cell": {"a": 5.05, "b": 8.3, "gamma": 90.0}}}, "values": {"mean_surface_energy_J_per_m2": 0.75, "work_function_eV": [2.29, 4.35], "mean_tensile_surface_stress_averaged_over_directions_N_per_m": 0.3, "outer_atoms_move_out_from_slab_middle_A": [{"Sr": {"least": -0.56, "greatest": -0.23}}, {"Hg": -0.21, "Pb": 0.24}]}, "ground_state": {"method": "r²SCAN", "program": "dft", "energy_above_hull_meV_per_atom": 0, "magnetic_order": "none"}, "notes_on_the_results": {"notes": ["Another cut of this face gives 0.72 J/m².", "The remaining notes are on the crystal's structure and ground state.", "Learned potentials relaxed some other structures of this formula and put them higher, and DFT didn't calculate them, so one may still be lower.", "Spin–orbit coupling takes the ground state's density of states at the Fermi level from 0.12 to 0.16 per eV per atom."]}, "run_times": {"this_property": ["The learned potential PET-OMat, first guess at the structure, which DFT may not use (6 atoms): 10 s on 4 vCPUs (AMD EPYC).", "The learned potential PET-OMat, screening and relaxations of candidate slabs, 3 runs (at most 112 atoms): from 29 s (1 face) to 4.2 min (12 faces) on 16 vCPUs (AMD EPYC), summing to 5.7 min.", "r²SCAN relaxation in a fixed cell, 6 runs (cell with vacuum): from 13 s (12 atoms, 64 k-points, 4 steps) to 9.4 min (60 atoms, 12 k-points, 14 steps) on 16 vCPUs (AMD EPYC), summing to 16 min.", "r²SCAN single point, 7 runs: from 31 s (12 atoms, 616 k-points) to 4.4 min (60 atoms, 30 k-points, cell with vacuum) on 16 vCPUs, summing to 10 min.", "r²SCAN single point, 4 runs: from 30 s (6 atoms, 968 k-points) to 2.0 min (6 atoms, 1,210 k-points) on 4 vCPUs (AMD EPYC), summing to 4.8 min.", "Together these used 8.9 vCPU-hours.", "These runs were for 6 cuts of its faces together."]}}